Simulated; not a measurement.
{"formula": "Au2AlSn", "space_group": "R-3m", "property": "electric field gradients and quadrupole couplings", "method": {"name": "r²SCAN", "program": "dft", "known_error": "These runs use's own PAW data, which differ from the ground state's."}, "notes": ["The gradients are for atoms at rest. Vzz is the tensor's principal value of largest size. A coupling is the size of eQVzz/h, for the isotope's tabulated quadrupole moment Q (Stone, IAEA, INDC(NDS)-0833, 2021).", "Spin–orbit coupling is left out, which can move the gradients at and beside Au and Sn. In our tests it moved some heavy elements' by next to nothing, and Bi's in Bi₂Se₃ by over half."], "caution": "Some of these results are doubtful; see the notes after them.", "structure": {"cell": {"a": 3.334, "c": 24.423}, "sites": [["Au", "6c", 0, 0, 0.2601], ["Al", "3a", 0, 0, 0], ["Sn", "3b", 0, 0, 0.5]], "relaxed_in": "r²SCAN", "starting_structure": "a calculated one from the Alexandria database"}, "values": {"sites": {"Au": {"Vzz_1e21_V_per_m2": -17.6, "asymmetry": 0.0, "Vzz_axis": "along c", "isotope": "197Au", "quadrupole_coupling_size_MHz": 233, "highest_NQR_line_MHz": 117}, "Al": {"Vzz_1e21_V_per_m2": -2.05, "asymmetry": 0.0, "isotope": "27Al", "quadrupole_coupling_size_MHz": 7.26, "highest_NQR_line_MHz": 2.18}, "Sn": {"Vzz_1e21_V_per_m2": -9.13, "asymmetry": 0.0}}}, "ground_state": {"method": "r²SCAN", "program": "dft", "energy_above_hull_meV_per_atom": 106, "magnetic_order": "none"}, "notes_on_the_results": {"notes": ["By Löwdin's projections in the DFT code, Au's d orbitals hold 9.64 electrons, and dxy + dx²−y² − (dxz + dyz)/2 − dz² is +0.06, with z along the axis of Vzz. These counts move charge from anions to cations, so they compare only between sites with like neighbours, and to about 0.03 electron. A positive imbalance makes Vzz more positive, but uneven p orbitals, which aren't counted, often outweigh it.", "The gradient at Au is less sure than the known error says. Those of linear gold(I) were 11 to 38% too small, and those of square-planar gold(III) up to 1.9 mm/s off, most of all where the measured one is near zero.", "At Al and Sn, a coarser mesh of k-points may change the gradient by up to a quarter, or by 0.04 × 10²¹ V/m² where it is small."]}, "run_times": {"this_property": ["r²SCAN single point with electric field gradients (4 atoms, 15,125 k-points): 3.6 min on 4 vCPUs (Intel Xeon).", "r²SCAN single point with electric field gradients on a coarser k-mesh as a check (4 atoms, 5,776 k-points): 97 s on 4 vCPUs (Intel Xeon).", "r²SCAN single point (4 atoms, 3,200 k-points): 35 s on 4 vCPUs (Intel Xeon).", "Together these used 23 vCPU-minutes."]}}